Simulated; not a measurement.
{"formula": "K2UWO6", "space_group": "I4/mmm", "property": "Bader charges", "method": {"name": "r²SCAN+U (U = 1 eV on uranium and 3 eV on W), with Bader's analysis of the density", "program": "our DFT code", "known_error": "In our tests on over 100 crystals, our DFT code's and VASP's mean charges of an element differed by 0.01 e in the median, and by about 0.3 e at most, in perchlorates, where our DFT code's match a calculation with all the electrons."}, "notes": ["A Bader charge is not an oxidation state: in a salt it's usually smaller, and in an alloy it also counts how the atoms share the space.", "Our own script averages the atoms' charges, and gives any maximum of the density on a bond between two like atoms of a non-metal or metalloid to those atoms.", "The values leave out spin–orbit coupling.", "The remaining notes are on the crystal's structure and ground state.", "The ground state's moments on uranium are the spins alone, without the orbital moments that spin–orbit coupling brings. The real moments on uranium, and their order, may be quite different, or they may vanish.", "An order of f orbitals can distort a crystal far more here than it really does.", "The gap in r²SCAN+U may be too narrow, but a U on Mo or W can also open a gap in a crystal that is really a metal.", "The magnetic orders were compared without spin–orbit coupling, which is strong on W, and can change which is lowest.", "r²SCAN+U can choose the wrong magnetic order, or give one to a crystal that really has none."], "structure": {"cell": {"a": 5.852, "c": 8.306}, "sites": [["K", "4d", 0, 0.5, 0.25], ["U", "2a", 0, 0, 0], ["W", "2b", 0, 0, 0.5], ["O", "4e", 0, 0, 0.2717], ["O", "8h", 0.2554, 0.2554, 0]], "relaxed_in": "r²SCAN+U (U = 1 eV on uranium and 3 eV on W)", "starting_structure": "a calculated one from the Alexandria database"}, "values": {"mean_charges_e": {"K": 0.85, "U": 2.82, "W": 2.92, "O": -1.24}, "mean_basin_volumes_Å3": {"K": 16.9, "U": 15.3, "W": 9.7, "O": 13.9}}, "ground_state": {"method": "r²SCAN+U", "program": "our DFT code", "energy_above_hull_meV_per_atom": 42, "magnetic_order": "antiferromagnetic"}, "run_times": {"this_property": ["Our DFT code, r²SCAN+U single point with Bader charges (20 atoms, 216 k-points, spin-polarised): 76 s on 16 vCPUs (Intel Xeon)."]}}